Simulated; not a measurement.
{"formula": "InSn", "space_group": "Cmmm", "property": "Bader charges", "method": {"name": "r²SCAN, with Bader's analysis of the density", "program": "our DFT code", "known_error": "In our tests on over 100 crystals, our DFT code's and VASP's mean charges of an element differed by 0.01 e in the median, and by about 0.3 e at most, in perchlorates, where our DFT code's match a calculation with all the electrons."}, "notes": ["A Bader charge is not an oxidation state: in a salt it's usually smaller, and in an alloy it also counts how the atoms share the space.", "Our own script averages the atoms' charges, and gives any maximum of the density on a bond between two like atoms of a non-metal or metalloid to those atoms.", "Electrons between the atoms, as in an electride, count as an atom's unless the density has a maximum there.", "The values leave out spin–orbit coupling.", "The remaining notes are on the crystal's structure and ground state.", "r²SCAN puts grey tin, the reference for Sn, about 0.1 eV per atom too far below white tin, the metal (against the real difference in Mehl et al., arXiv:2010.07168). So a metal's formation energy can be about 0.1 eV too high for each Sn atom, as our fit to measured intermetallics also finds, with a wide scatter. That changes its energy above the hull only where elemental Sn is a competing phase."], "values": {"mean_charges_e": {"In": 0.11, "Sn": -0.11}, "mean_basin_volumes_Å3": {"In": 25.4, "Sn": 28.5}}, "structure": {"cell": {"a": 4.499, "b": 5.344, "c": 4.481}, "sites": [["In", "2a", 0, 0, 0], ["Sn", "2c", 0.5, 0, 0.5]], "relaxed_in": "r²SCAN", "starting_structure": "a calculated one from the Alexandria database"}, "ground_state": {"method": "r²SCAN", "program": "our DFT code", "energy_above_hull_meV_per_atom": 118, "magnetic_order": "none"}, "notes_on_the_results": {"notes": ["The remaining notes are on the crystal's structure and ground state.", "The crystal's relaxation began in space group P2/m with 2 atoms in the primitive cell, and ended within 0.03 Å of the higher symmetry of space group Cmmm."]}, "run_times": {"this_property": ["Our DFT code, r²SCAN single point with Bader charges (2 atoms, 4,050 k-points): 20 s on 4 vCPUs (Intel Xeon)."]}}